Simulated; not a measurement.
{"formula": "AgAuF5", "space_group": "P-1", "property": "dielectric response", "method": {"name": "r²SCAN finite displacements for the vibrations and the Born charges, by forces and Berry phases, and HSE06 perturbation theory for the electronic permittivity, at 0 K, in its magnetic order", "program": "dft", "known_error": "In our tests of this method on magnetic insulators in which HSE06 gave a value, most of them with a U, the electronic permittivity was typically 5% from the measured one (12 crystals, whose mean errors reached 10%), and the static one typically 7% (15, many measured at room temperature, whose mean errors reached 21%), but no tested crystal had a moment on a 4d or 5d metal."}, "notes": ["Perturbation theory here doesn't take r²SCAN with spin, so the electronic permittivity is HSE06's, on the same structure.", "The indices and the reflectance, at normal incidence, hold well below the gap and above the vibrations, and the polarisability is by Clausius and Mossotti's relation. A single permittivity is a mean over directions, and the single index and the reflectance follow from the mean electronic permittivity. The principal indices are listed lowest first, and the birefringence is their spread.", "Tensors have x along a and y in the plane of a and b, and a Born tensor is that of the atom at its site's listed position, with a row for each direction of the field. An element's sites are numbered in the structure's order.", "The listed frequencies are harmonic, at Γ and transverse, with each degenerate set given once. Stability away from Γ wasn't calculated.", "The values leave out spin–orbit coupling.", "The remaining notes are on the crystal's structure and ground state.", "The ground state leaves out spin–orbit coupling, which may narrow its gap.", "r²SCAN can choose the wrong magnetic order, or give one to a crystal that really has none."], "caution": "Some of these results are doubtful; see the notes after them.", "structure": {"cell": {"a": 4.031, "b": 4.741, "c": 5.992, "alpha": 92.99, "beta": 100.6, "gamma": 106.64}, "sites": [["Ag", "1a", 0, 0, 0], ["Au", "1g", 0, 0.5, 0.5], ["F", "1d", 0.5, 0, 0], ["F", "2i", 0.1264, 0.4066, 0.8082], ["F", "2i", 0.214, 0.2234, 0.3798]], "relaxed_in": "r²SCAN", "starting_structure": "a calculated one, made by putting other elements into a structure from the Materials Project or the Crystallography Open Database and relaxing it with the learned potential PET-OMat"}, "values": {"static_permittivity": 5.51, "electronic_permittivity": 3.48, "ionic_permittivity": 2.03, "refractive_index": 1.86, "principal_refractive_indices": [1.588, 1.772, 2.183], "birefringence": 0.595, "reflectance_below_the_gap": 0.091, "electronic_polarisability_Å3_per_formula_unit": 11.6, "static_permittivity_tensor": [[6.78, -0.71, -0.57], [-0.71, 4.6, 0.12], [-0.57, 0.12, 5.15]], "electronic_permittivity_tensor": [[4.72, -0.27, -0.14], [-0.27, 2.64, -0.2], [-0.14, -0.2, 3.07]], "born_charges_e": [{"site": "Ag", "mean": 2.87, "tensor": [[4.11, -0.12, -0.25], [-0.04, 2.09, 0.05], [-0.08, -0.09, 2.42]]}, {"site": "Au", "mean": 2.24, "tensor": [[2.14, -0.91, -0.09], [-1.1, 1.66, -0.77], [-0.34, 0.34, 2.92]]}, {"site": "F1", "mean": -1.47, "tensor": [[-3.57, -0.03, 0.02], [0.01, -0.42, -0.08], [-0.02, -0.04, -0.44]]}, {"site": "F2", "mean": -0.91, "tensor": [[-0.34, 0.07, -0.12], [0.12, -0.75, 0.83], [-0.19, 0.39, -1.65]]}, {"site": "F3", "mean": -0.91, "tensor": [[-1.0, 0.45, 0.28], [0.45, -0.92, -0.43], [0.41, -0.5, -0.8]]}], "infrared_active_frequencies_cm-1": [63, 101, 121, 176, 191, 209, 221, 282, 291, 562, 573, 579], "permittivity_that_each_adds": [0.14, 0.38, 0.13, 0.26, 0.14, 0.03, 0.1, 0.03, 0.06, 0.28, 0.26, 0.23], "other_optical_frequencies_cm-1": [91, 130, 186, 224, 524, 557], "highest_polar_longitudinal_frequency_cm-1": 650}, "ground_state": {"method": "r²SCAN", "program": "dft", "energy_above_hull_meV_per_atom": 0, "magnetic_order": "antiferromagnetic"}, "notes_on_the_results": {"notes": ["Of the 2.03 that the ions add to the mean permittivity, 0.38 comes from the vibration at 101 cm⁻¹ (kinetic energy 58% Ag, 28% Au and 15% F), 0.28 from that at 562 cm⁻¹ (83% F and 15% Au) and 0.26 from that at 573 cm⁻¹ (85% F and 12% Ag). The lowest vibration that adds 0.1 or more is at 63 cm⁻¹ (58% Ag, 25% Au and 17% F), and adds 0.14. The polar vibrations' mean frequency, weighted by what each adds and taken over inverse squares, is 143 cm⁻¹.", "The lowest optical vibration's kinetic energy is 58% Ag, 25% Au and 17% F, and the highest one's 84% F and 15% Au.", "Where the gap without exact exchange is narrow or closed, as it is here, HSE06's electronic permittivity can be far off.", "Whether it has a gap depends on its magnetic state, since it is a metal in at least one other that was tried.", "The structure's symmetry forbids piezoelectricity.", "For comparison, the crystal was relaxed again and calculated wholly in PBEsol, with a U of 5 eV on Ag. Its volume there is 3.1% larger. Its gap on the k-mesh is then 0.85 eV. That gives a mean electronic permittivity of 5.44 and a static one of 7.59, with the lowest vibration at 63 cm⁻¹. That relaxation, and any run in PBEsol with phonons or Berry phases, count in this record's times, but not in its values.", "The remaining notes are on the crystal's structure and ground state.", "Without a U, the gap in r²SCAN of a compound with moments on an open d shell can be several times too narrow."]}, "run_times": {"this_property": ["r²SCAN finite-difference Γ-point phonons with their ground state (14 atoms, 192 k-points, spin-polarised): 6.8 min on 16 vCPUs (AMD EPYC).", "r²SCAN single point with Berry-phase polarisation, 22 runs (14 atoms, 280 k-points, spin-polarised): 14 to 58 s each on 16 vCPUs (AMD EPYC), summing to 16 min.", "HSE06 single point (14 atoms, 48 k-points, spin-polarised): 41 s on 16 vCPUs (AMD EPYC).", "HSE06 DFPT permittivity and Born charges with their ground state (14 atoms, 48 k-points, further k-points of its own for the field's response, spin-polarised): 11 min on 32 vCPUs (AMD EPYC).", "PBEsol+U single point, 5 runs (14 atoms, spin-polarised): from 6 s (54 k-points) to 25 s (192 k-points) on 4 vCPUs, summing to 70 s.", "PBEsol+U search for the lowest filling of the orbitals, 2 runs (14 atoms, 12 k-points, spin-polarised, light settings): 5 to 7 s each on 4 vCPUs (Intel Xeon).", "PBEsol+U relaxation (14 atoms, 84 k-points, spin-polarised, 8 steps): 27 s on 4 vCPUs (Intel Xeon 6975P-C).", "PBEsol+U single point with band energies, 3 runs (14 atoms, 192 k-points, spin-polarised): from 25 s (bands at 30 k-points) to 2.1 min (bands at 293 k-points) on 4 vCPUs, summing to 3.0 min.", "PBEsol+U DFPT Γ-point phonons, permittivity and Born charges with their ground state (14 atoms, 140 k-points, 270-point k-mesh for the density and further k-points of its own for the field's response, spin-polarised): 5.6 min on 16 vCPUs (AMD EPYC).", "Together these used 14 vCPU-hours."]}}